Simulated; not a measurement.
{"formula": "InP3O9", "space_group": "Cc", "property": "surface energy and band edges", "of": {"face": "(1 1 1)", "terminations": ["2 O, with PO at 1.21 Å beneath it as cut", "O, with O at 0.16 Å and O at 0.49 Å beneath it as cut"]}, "method": {"name": "r²SCAN on a slab", "program": "dft"}, "notes": ["The cut isn't flat, but goes round some atoms.", "The cut breaks 4.6 In–O (2.12 to 2.15 Å) and 1.2 P–O (1.59 Å) bonds per nm², for the two new faces together.", "The slab's two sides differ, so its energy and stress are their means, and any pair of numbers is in the order of the terminations.", "The slab is bare and stoichiometric. A learned potential (PET-OMat) chose its cut.", "The remaining notes are on the crystal's structure and ground state.", "The gap in r²SCAN is typically 20 to 30% too narrow, by our tests."], "caution": "Some of these results are doubtful; see the notes after them.", "values": {"mean_surface_energy_J_per_m2": null, "ionisation_energy_eV": null, "electron_affinity_eV": null}, "structure": {"cell": {"a": 13.616, "b": 6.611, "c": 9.703, "beta": 127.56}, "sites": [["In", "4a", 0, 0.2352, 0], ["P", "4a", 0.1447, 0.1045, 0.8289], ["P", "4a", 0.2438, 0.4291, 0.7293], ["P", "4a", 0.355, 0.0835, 0.671], ["O", "4a", 0.0367, 0.1198, 0.831], ["O", "4a", 0.1359, 0.0478, 0.2086], ["O", "4a", 0.1605, 0.4167, 0.0973], ["O", "4a", 0.1685, 0.3211, 0.785], ["O", "4a", 0.2599, 0.2599, 0.6267], ["O", "4a", 0.27, 0.073, 0.0189], ["O", "4a", 0.3661, 0.4944, 0.8902], ["O", "4a", 0.397, 0.0142, 0.3372], ["O", "4a", 0.4523, 0.1621, 0.6598]], "relaxed_in": "r²SCAN", "starting_structure": "a calculated one from the Materials Project", "slab": {"atoms": 130, "thickness_A": 19.9, "surface_cell": {"a": 7.57, "b": 11.74, "gamma": 78.0}}}, "ground_state": {"method": "r²SCAN", "program": "dft", "energy_above_hull_meV_per_atom": 0, "magnetic_order": "none"}, "notes_on_the_results": {"notes": ["As cut, the slab has an electric field inside, from a polar cut or from charge that passes between its sides, and it wasn't relaxed. Another termination of this face needn't have one. Such a field tilts a slab's levels, and makes its energy depend on its thickness. So its figures are unreliable, and none is given as a value."], "on_the_method": {"known_error": "None applies, since it gives no value."}}, "run_times": {"this_property": ["The learned potential PET-OMat, first guess at the structure, which DFT may not use (26 atoms): 17 s on 4 vCPUs (AMD EPYC).", "The learned potential PET-OMat, screening and relaxations of candidate slabs, 7 runs: from 2.4 min (at most 128 atoms, 1 face) to 16 min (at most 128 atoms, 12 faces) on 16 vCPUs, summing to 44 min.", "r²SCAN single point, 25 runs: from 24 s (26 atoms, 120 k-points) to 8.1 min (130 atoms, 35 k-points, cell with vacuum) on 16 vCPUs, summing to 66 min.", "r²SCAN single point, 6 runs (26 atoms): from 40 s (45 k-points) to 53 s (48 k-points) on 4 vCPUs (AMD EPYC), summing to 4.6 min.", "r²SCAN single point (156 atoms, 40 k-points, cell with vacuum): 9.3 min on 32 vCPUs (AMD EPYC).", "r²SCAN relaxation in a fixed cell, 3 runs (cell with vacuum): from 82 s (78 atoms, 4 k-points, 13 steps) to 6.6 min (130 atoms, 15 k-points, 5 steps) on 16 vCPUs (AMD EPYC), summing to 11 min.", "r²SCAN single point with band energies (130 atoms, 35 k-points, bands at 17 k-points, cell with vacuum): 9.8 min on 16 vCPUs (AMD EPYC).", "r²SCAN single point with band energies, 2 runs (26 atoms, bands at 1 k-point): 19 s (30 k-points) and 21 s (18 k-points) on 4 vCPUs (AMD EPYC).", "HSE06 single point with band energies (26 atoms, 18 k-points, bands at 2 k-points): 32 s on 16 vCPUs (AMD EPYC).", "HSE06 single point (78 atoms, 6 k-points, cell with vacuum): 1.8 h on 16 vCPUs (Intel Xeon).", "Together these used 69 vCPU-hours.", "These runs were for 7 cuts of its faces together."]}}